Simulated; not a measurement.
{"formula": "SrHfO3", "space_group": "Pnma", "property": "relaxed structure and ground state", "method": {"name": "vdW-DF2", "program": "VASP 6.6.1", "in_general": "The crystal is relaxed with density functional theory in VASP, a plane-wave PAW code, using vdW-DF2, a nonlocal van der Waals functional, with spin. DFT starts from a learned potential's guess (PET-MAD or PET-OMat) where that lies near the starting structure, and from the starting structure too where the guess goes far. A few collinear magnetic orders are tried wherever a moment survives, and the relaxation keeps the starting symmetry unless such an order lowers it. All this is at 0 K, for perfectly ordered crystals, without zero-point energy, spin–orbit coupling or a Hubbard U. VASP gives the energies, forces and stresses, and our own optimiser moves the atoms and the cell, with the stress corrected for the finite cutoff."}, "structure": {"cell": {"a": 5.924, "b": 8.334, "c": 5.882}, "sites": [["Sr", "4c", 0.0282, 0.25, 0.4942], ["Hf", "4a", 0, 0, 0], ["O", "4c", 0.4831, 0.25, 0.5714], ["O", "8d", 0.2162, 0.5374, 0.716]], "relaxed_in": "vdW-DF2", "starting_structure": "a calculated one from the Materials Project", "before_relaxation": {"space_group": "Pnma", "cell": {"a": 5.777, "b": 8.141, "c": 5.761}, "sites": [["Sr", "4c", 0.0244, 0.25, 0.4948], ["Hf", "4a", 0, 0, 0], ["O", "4c", 0.4866, 0.25, 0.5663], ["O", "8d", 0.2193, 0.5348, 0.7193]]}}, "values": {"volume_Å3_per_atom": 14.52, "density_g_per_cm3": 7.18, "formation_energy_eV_per_atom": -3.723, "band_gap_eV": 4.18, "least_direct_gap_eV": 4.23, "magnetic_order": "none"}, "notes_on_the_results": {"notes": ["Relaxed SrHfO₃: space group Pnma, 20 atoms in the primitive cell, 14.52 Å³ per atom, 7.18 g/cm³", "Neighbours: Sr has 10 O at 2.57 to 3.34 Å [2 more O at 3.47 Å]. Hf has 6 O at 2.13 Å [HfO₆ octahedron]. O1 has 2 Hf at 2.13 Å (157° apart) and 4 Sr (2 at 2.57 to 2.73 and 2 at 3.26 to 3.34 Å). O2 has 2 Hf at 2.13 Å (157° apart) and 3 Sr (1 at 2.60, 1 at 2.85 and 1 at 2.95 Å). The shortest Sr–Hf distance is 3.49 Å.", "Formation energy: −3.723 eV per atom, from fcc Sr (space group Fm-3m), hcp Hf (space group P6_3/mmc) and O₂ molecules.", "Magnetism: no moments survive from a start with parallel spins.", "Band gap (vdW-DF2): 4.18 eV, indirect, from a point near k = (0.43, 0.12, 0.5) to Γ. The least direct gap is 4.23 eV, at Γ. Here k is in the reciprocal axes of the conventional cell."]}, "run_times": {"this_calculation": ["VASP, vdW-DF2 single point, 2 runs (20 atoms): 83 s (72 k-points) and 2.2 min (3×3×3 k-mesh, spin-polarised, light settings) on 32 vCPUs.", "The learned potential PET-OMat, finite-difference Hessian to precondition DFT's relaxation (20 atoms): 16 s on 4 vCPUs (Intel Xeon).", "VASP, vdW-DF2 relaxation (20 atoms, 3×3×3 k-mesh, 3 steps): 3.2 min on 32 vCPUs (Intel Xeon).", "VASP, vdW-DF2 single point with band energies (20 atoms, 36 k-points, bands at 105 k-points): 4.0 min on 32 vCPUs (AMD EPYC).", "Together these used 5.8 vCPU-hours."]}}